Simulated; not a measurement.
{"formula": "CuZn2F8", "space_group": "P-1", "property": "effective masses", "method": {"name": "r²SCAN+rVV10 without spin–orbit coupling or phonons, as the bare bands' conductivity masses, averaged over each edge's carriers at 300 K", "program": "The DFT code and BoltzTraP2 26.3.1"}, "notes": ["A carrier's mass is the harmonic mean over directions.", "The distance to the next band is the least at one k-point, among the states within 0.1 eV of the edge.", "The moments are held in their order, which a real crystal may have lost at 300 K. Another order, even of nearly the same energy, can halve or double a heavy mass.", "Values are capped at 50 mₑ. A heavier mass is only rough, and the interpolation's noise can make it far too light.", "The remaining notes are on the crystal's structure and ground state.", "Without a U, the gap in r²SCAN+rVV10 of a compound with moments on an open d shell can be several times too narrow.", "r²SCAN+rVV10 can choose the wrong magnetic order, or give one to a crystal that really has none."], "caution": "Some of these results are doubtful; see the notes after them.", "values": {"electron_mass_mₑ": 44, "electron_masses_by_direction_mₑ": {"at 13° from b": 21, "at 21° from [1−11]": "over 50", "at 8° from the normal to the bc plane": "over 50"}, "electron_density_of_states_mass_mₑ": 20, "effective_density_of_conduction_states_at_300_K_per_cm3": 2.3e+21, "distance_to_the_next_conduction_band_of_its_spin_eV": 0.56, "hole_mass_mₑ": 5.4, "hole_masses_by_direction_mₑ": {"at 21° from the normal to the bc plane": 2.5, "at 5° from [101]": 7.3, "at 2° from the normal to the ac plane": 45}, "hole_density_of_states_mass_mₑ": 9.2, "effective_density_of_valence_states_at_300_K_per_cm3": 7e+20, "distance_to_the_next_valence_band_of_its_spin_eV": 0.04}, "structure": {"cell": {"a": 4.153, "b": 5.193, "c": 6.357, "alpha": 80.45, "beta": 67.91, "gamma": 82.72}, "sites": [["Cu", "1a", 0, 0, 0], ["Zn", "2i", 0.157, 0.5391, 0.7026], ["F", "2i", 0.2105, 0.6533, 0.0269], ["F", "2i", -0.0215, 0.9072, 0.7414], ["F", "2i", 0.319, 0.4128, 0.4058], ["F", "2i", 0.3775, 0.1563, 0.8224]], "relaxed_in": "r²SCAN+rVV10", "starting_structure": "a calculated one from the Alexandria database"}, "ground_state": {"method": "r²SCAN+rVV10", "program": "dft", "energy_above_hull_meV_per_atom": 114, "magnetic_order": "antiferromagnetic"}, "notes_on_the_results": {"notes": ["Electrons: 21.2 mₑ at 13° from b, 72 at 21° from [1−11] and 160 at 8° from the normal to the bc plane, with a harmonic mean of 44.5. Their density-of-states mass, with all bands and valleys, is 20.5 mₑ. At the edge's own wavevector, the next band of its spin lies 0.58 eV higher. Among the states within 0.1 eV of the edge, that vertical distance falls to about 0.56 eV.", "The gap of these bands, 0.37 eV, is well under HSE06's, 1.55, but HSE06 can overstate the gaps of such compounds, so either may be the nearer.", "The real crystal may be a metal, without these band edges.", "The magnetic cell is twice as large as the crystal's primitive cell. That folds the bands, so the next band can be the same one, brought from another wavevector.", "The remaining notes are on the crystal's structure and ground state.", "The crystal's relaxation moved far from the starting structure.", "The crystal's strongest bonds, judged by their lengths, formed layers before its relaxation, and now form a three-dimensional network."], "on_the_method": {"known_error": "We have no test on magnets or on bands as narrow as its electrons' and holes', whose masses depend strongly on the functional, and whose real carriers often hop as small polarons."}}, "run_times": {"this_property": ["r²SCAN+rVV10 single point with band energies, 6 runs (22 atoms, 180 k-points, spin-polarised): from 22 s (bands at 1 k-point) to 81 s (bands at 320 k-points) on 16 vCPUs (AMD EPYC), summing to 5.3 min.", "BoltzTraP2, band interpolation and Boltzmann transport (22 atoms, 12 bands, 654 irreducible k-points): 13 s on 4 vCPUs (AMD EPYC).", "Together these used 86 vCPU-minutes."]}}